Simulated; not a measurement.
{"formula": "Rh2Pt2Cu", "space_group": "C2/m", "property": "electric field gradients and quadrupole couplings", "method": {"name": "r²SCAN", "program": "dft", "known_error": "These runs use's own PAW data, which differ from the ground state's."}, "notes": ["The gradients are for atoms at rest. Vzz is the tensor's principal value of largest size. A coupling is the size of eQVzz/h, for the isotope's tabulated quadrupole moment Q (Stone, IAEA, INDC(NDS)-0833, 2021).", "Spin–orbit coupling is left out, which can move the gradients at and beside Pt. In our tests it moved some heavy elements' by next to nothing, and Bi's in Bi₂Se₃ by over half.", "We haven't compared a gradient at Pt with measurement, so the known error doesn't cover it."], "caution": "Some of these results are doubtful; see the notes after them.", "values": {"sites": {"Rh": {"Vzz_1e21_V_per_m2": 2.55, "asymmetry": 0.87}, "Pt": {"Vzz_1e21_V_per_m2": 1.26, "asymmetry": 0.43, "Vzz_axis": "at 47° to its shortest bond (to Cu)"}, "Cu": {"Vzz_1e21_V_per_m2": 0.69, "asymmetry": 0.02, "isotope": "63Cu", "quadrupole_coupling_size_MHz": 3.67, "highest_NQR_line_MHz": 1.84}}}, "structure": {"cell": {"a": 8.511, "b": 3.83, "c": 6.027, "beta": 134.66}, "sites": [["Rh", "4i", 0.1954, 0, 0.588], ["Pt", "4i", 0.3981, 0, 0.1935], ["Cu", "2a", 0, 0, 0]], "relaxed_in": "r²SCAN", "starting_structure": "a calculated one from the Alexandria database"}, "ground_state": {"method": "r²SCAN", "program": "dft", "energy_above_hull_meV_per_atom": 46, "magnetic_order": "none"}, "notes_on_the_results": {"notes": ["By Löwdin's projections in the DFT code, Pt's d orbitals hold 8.92 electrons, and dxy + dx²−y² − (dxz + dyz)/2 − dz² is −0.07, with z along the axis of Vzz. These counts move charge from anions to cations, so they compare only between sites with like neighbours, and to about 0.03 electron. A positive imbalance makes Vzz more positive, but uneven p orbitals, which aren't counted, often outweigh it.", "The gradient at Pt is what is left of large parts that cancel.", "At Rh and Cu, a coarser mesh of k-points may change the gradient by up to a quarter, or by 0.04 × 10²¹ V/m² where it is small.", "Where the asymmetry is near 1, Vzz's sign and axis say little."]}, "run_times": {"this_property": ["r²SCAN single point with electric field gradients (5 atoms, 6,000 k-points): 49 s on 16 vCPUs (Intel Xeon).", "r²SCAN single point with electric field gradients on a coarser k-mesh as a check (5 atoms, 2,916 k-points): 2.0 min on 4 vCPUs (Intel Xeon).", "r²SCAN single point (5 atoms, 1,296 k-points): 57 s on 4 vCPUs (Intel Xeon).", "Together these used 25 vCPU-minutes."]}}